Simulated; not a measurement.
{"formula": "BaAu2P4", "space_group": "Fddd", "property": "spin–orbit splittings at the band edges", "method": {"name": "r²SCAN with spin–orbit coupling", "program": "dft", "known_error": "In our tests on 11 semiconductors with no atom heavier than tellurium, r²SCAN's split-off energies were typically 5% under the measured ones (in Carrier and Wei, arXiv:cond-mat/0403409), while its gaps are usually too narrow, and its spin splittings have had only one test against measurement (Sakano et al., arXiv:1205.3005)."}, "notes": ["The bands, and so the gap, were made self-consistent with spin–orbit coupling, with no atom moved.", "The crystal has an inversion, which with time reversal keeps every level twofold, so no band's spins are split.", "Coordinates of k are in the reciprocal axes of the conventional cell."], "caution": "The crystal's structure or ground state is in some doubt; see the notes after the results.", "values": {"r²SCAN_gap_without_the_coupling_eV": 0.46, "r²SCAN_gap_with_the_coupling_eV": 0.51, "valence_top_at": "zone-boundary point k = (0.5, 0.5, 0.5)", "conduction_bottom_at": "near k = (0.7, 0, 0)", "valence_spin_splitting_meV": 0, "valence_spin_splitting_coefficient_α_eV_Å": 0, "conduction_spin_splitting_meV": 0, "conduction_spin_splitting_coefficient_α_eV_Å": 0}, "structure": {"origin_choice": 2, "cell": {"a": 6.464, "b": 9.048, "c": 22.311}, "sites": [["Ba", "8a", 0.125, 0.125, 0.125], ["Au", "16g", 0.125, 0.125, 0.2891], ["P", "32h", 0.0639, 0.0115, 0.546]], "relaxed_in": "r²SCAN", "starting_structure": "a measured one from the Crystallography Open Database"}, "ground_state": {"method": "r²SCAN", "program": "dft", "energy_above_hull_meV_per_atom": 0, "magnetic_order": "none"}, "notes_on_the_results": {"notes": ["Without the coupling, neither edge is a threefold level that lies clear of the other bands, so no split-off energy is given.", "The remaining notes are on the crystal's structure and ground state.", "In r²SCAN, a gap as narrow as this crystal's is often half the real one, or less."]}, "run_times": {"this_property": ["r²SCAN+SOC single point with band energies (14 atoms, 48 k-points, with a search for the band edges): 5.5 min on 16 vCPUs (AMD EPYC)."]}}